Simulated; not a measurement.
{"formula": "K2Sc2Sb2S", "space_group": "I4/mmm", "property": "Bader charges", "method": {"name": "r²SCAN+rVV10, with Bader's analysis of the density", "program": "our DFT code", "known_error": "In our tests on over 100 crystals, our DFT code's and VASP's mean charges of an element differed by 0.01 e in the median, and by about 0.3 e at most, in perchlorates, where our DFT code's match a calculation with all the electrons."}, "notes": ["A Bader charge is not an oxidation state: in a salt it's usually smaller, and in an alloy it also counts how the atoms share the space.", "Our own script averages the atoms' charges, and gives any maximum of the density on a bond between two like atoms of a non-metal or metalloid to those atoms.", "Electrons between the atoms, as in an electride, count as an atom's unless the density has a maximum there.", "The values leave out spin–orbit coupling."], "values": {"mean_charges_e": {"K": 0.76, "Sc": 1.63, "Sb": -1.66, "S": -1.48}, "mean_basin_volumes_Å3": {"K": 24.3, "Sc": 12.0, "Sb": 55.8, "S": 26.0}}, "structure": {"cell": {"a": 4.899, "c": 17.511}, "sites": [["K", "4e", 0, 0, 0.181], ["Sc", "4c", 0, 0.5, 0], ["Sb", "4e", 0, 0, 0.3905], ["S", "2a", 0, 0, 0]], "relaxed_in": "r²SCAN+rVV10", "starting_structure": "a calculated one from the Alexandria database"}, "ground_state": {"method": "r²SCAN+rVV10", "program": "our DFT code", "energy_above_hull_meV_per_atom": 0, "magnetic_order": "none"}, "run_times": {"this_property": ["Our DFT code, r²SCAN+rVV10 single point with Bader charges (7 atoms, 392 k-points): 40 s on 4 vCPUs (Intel Xeon)."]}}